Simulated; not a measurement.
{"formula": "FeGe2F6", "space_group": "C2/c", "property": "band gap and magnetic moments under pressure", "method": {"name": "r²SCAN+U+rVV10 (U = 2.5 eV on Fe), from cells of slightly less and more volume with the shape and atoms relaxed, at 0 K", "program": "dft", "known_error": "In our tests of r²SCAN on nine mostly stiff crystals without moments, the gap's dE/d ln V was on average 1.0 eV from the measured one and its dE/dP 7 meV per GPa, though a soft crystal's error per GPa can be many times that, and those tests say nothing of a magnet's slopes."}, "notes": ["The remaining notes are on the crystal's structure and ground state.", "In our tests on five chlorides and bromides, the gap in r²SCAN with a U was up to 1.5 eV too narrow. We have tested no fluoride, whose gap may be several eV too narrow.", "r²SCAN+U+rVV10 can choose the wrong magnetic order, or give one to a crystal that really has none."], "caution": "Some of these results are doubtful; see the notes after them.", "values": {"gap_slope_with_pressure_meV_per_GPa": null, "gap_slope_with_log_volume_eV": null, "least_direct_gap_slope_with_log_volume_eV": null, "log_moment_slope_with_log_volume": -0.04, "hydrostatic_bulk_modulus_GPa": 16.5}, "structure": {"cell": {"a": 12.156, "b": 8.614, "c": 5.333, "beta": 112.99}, "sites": [["Fe", "4e", 0, 0.1119, 0.25], ["Ge", "8f", 0.213, 0.3449, 0.1996], ["F", "8f", 0.0495, 0.2941, 0.0663], ["F", "8f", 0.1105, 0.0288, 0.632], ["F", "8f", 0.1732, 0.497, 0.4278]], "relaxed_in": "r²SCAN+U+rVV10 (U = 2.5 eV on Fe)", "starting_structure": "a calculated one from the Alexandria database"}, "ground_state": {"method": "r²SCAN+U+rVV10", "program": "dft", "energy_above_hull_meV_per_atom": 155, "band_gap_eV": 1.37, "magnetic_order": "antiferromagnetic"}, "notes_on_the_results": {"notes": ["With 2% less and more volume (steps of 0.02 in ln V), and the shape and atoms relaxed, in the same magnetic order, the pressure changes by +0.37 and −0.29 GPa, which is a bulk modulus of 16.5 GPa. Each 1% of volume changes a by 0.50%, b by 0.07% and c by −0.04%, and the angles too.", "The r²SCAN+U+rVV10 gap changes by +79 meV when squeezed and by −89 meV when stretched. Those make no single slope. The squeezed side alone gives a dE/d ln V of −3.96 eV and the stretched side −4.45, and neither counts as a result.", "The least direct gap changes by +94 meV when squeezed and by −105 meV when stretched. Those make no single slope. The squeezed side alone gives a dE/d ln V of −4.70 eV and the stretched side −5.24, and neither counts as a result.", "The integral of the spin density's size, which is 0.44 μB per atom, changes by +0.07% when squeezed and by −0.10% when stretched, so d ln m/d ln V is −0.04.", "The remaining notes are on the crystal's structure and ground state.", "The crystal's relaxation moved far from the starting structure."]}, "run_times": {"this_property": ["r²SCAN+U+rVV10 relaxation in a fixed cell, 7 runs (18 atoms, 144 k-points, spin-polarised): from 60 s (4 steps) to 2.5 min (7 steps) on 16 vCPUs (AMD EPYC), summing to 11 min.", "r²SCAN+U+rVV10 single point with band energies, 3 runs (18 atoms, 144 k-points, bands at 58 k-points, spin-polarised): 33 to 38 s each on 16 vCPUs (AMD EPYC), summing to 1.8 min.", "Together these used 3.3 vCPU-hours."]}}